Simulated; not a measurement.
{"formula": "Sr3Au2In", "space_group": "P4/mmm", "property": "Bader charges", "method": {"name": "r²SCAN, with Bader's analysis of the density", "program": "our DFT code", "known_error": "In our tests on over 100 crystals, our DFT code's and VASP's mean charges of an element differed by 0.01 e in the median, and by about 0.3 e at most, in perchlorates, where our DFT code's match a calculation with all the electrons."}, "notes": ["Sites are numbered by element in the order of the structure's list, and are given only where an element's atoms differ by 0.05 e or more.", "A Bader charge is not an oxidation state: in a salt it's usually smaller, and in an alloy it also counts how the atoms share the space.", "Our own script averages the atoms' charges, and gives any maximum of the density on a bond between two like atoms of a non-metal or metalloid to those atoms.", "Electrons between the atoms, as in an electride, count as an atom's unless the density has a maximum there.", "The values leave out spin–orbit coupling."], "structure": {"cell": {"a": 3.815, "c": 12.142}, "sites": [["Sr", "1a", 0, 0, 0], ["Sr", "2g", 0, 0, 0.3152], ["Au", "2h", 0.5, 0.5, 0.1588], ["In", "1d", 0.5, 0.5, 0.5]], "relaxed_in": "r²SCAN", "starting_structure": "a calculated one from the Alexandria database"}, "values": {"mean_charges_e": {"Sr": 1.33, "Au": -1.38, "In": -1.23}, "charges_of_unlike_sites_e": {"Sr1": 1.36, "Sr2": 1.31}, "mean_basin_volumes_Å3": {"Sr": 20.3, "Au": 36.5, "In": 42.8}}, "ground_state": {"method": "r²SCAN", "program": "our DFT code", "energy_above_hull_meV_per_atom": 54, "magnetic_order": "none"}, "run_times": {"this_property": ["Our DFT code, r²SCAN single point with Bader charges (6 atoms, 486 k-points): 16 s on 4 vCPUs (Intel Xeon)."]}}